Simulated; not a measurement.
{"formula": "RhBi3Te", "space_group": "P2_1/m", "property": "one free layer's structure and bands, and the energy to peel it off the crystal", "method": {"name": "r²SCAN+rVV10", "program": "dft", "known_error": "In our tests its exfoliation energies lay within the wide scatter of measurements for three crystals and 35% under the one measurement for a fourth, and of gapless layers only graphene has been compared, whose work function it put 0.3 eV too low."}, "notes": ["Energies are for each Å² that the layer has in the crystal.", "The layer's values leave out spin–orbit coupling.", "The layer was relaxed with about 14 Å of vacuum between its images, keeping its symmetry, and wasn't tested for distortions or unstable vibrations. Its cell is converged to about 0.3% by its stress, with any steps made between relaxations in fixed cells.", "The space group and the ground state are the bulk crystal's, as are the sizes of the errors in the later notes, though their warnings about the method hold for the layer too."], "caution": "Some of these results are doubtful; see the notes after them.", "values": {"exfoliation_energy_meV_per_Å2": 36.2, "exfoliation_energy_meV_per_atom": 127, "layer_band_gap_eV": 0.0, "layer_states_at_fermi_level_per_eV_per_atom": 0.4, "layer_work_function_eV": 4.24, "layer_magnetic_order": "none", "layer_thickness_between_outermost_nuclei_Å": 6.25, "layer_strain_when_freed_percent": {"least": -4.0, "greatest": -2.5}, "layer_spacing_in_the_crystal_Å": 8.24, "shortest_contact_between_layers_Å": 3.53}, "structure": {"free_layer": {"layer_group_in_its_standard_setting": "p2_1/m11", "cell": {"a": 4.214, "b": 7.829, "gamma": 90.0}, "columns": ["element", "x", "y", "height_Å"], "atoms": [["Rh", 0.75, 0.0753, -0.748], ["Rh", 0.25, 0.9247, 0.748], ["Bi", 0.75, 0.2483, -3.127], ["Bi", 0.25, 0.939, -2.208], ["Bi", 0.25, 0.2818, -0.066], ["Bi", 0.75, 0.7182, 0.066], ["Bi", 0.75, 0.061, 2.208], ["Bi", 0.25, 0.7517, 3.127], ["Te", 0.25, 0.5263, -2.766], ["Te", 0.75, 0.4737, 2.766]], "relaxed_in": "r²SCAN+rVV10"}, "bulk_crystal": {"cell": {"a": 8.153, "b": 4.321, "c": 8.916, "beta": 112.52}, "sites": [["Rh", "2e", 0.0328, 0.25, 0.4083], ["Bi", "2e", 0.1395, 0.25, 0.1516], ["Bi", "2e", 0.1665, 0.25, 0.761], ["Bi", "2e", 0.7321, 0.25, 0.4947], ["Te", "2e", 0.5861, 0.25, 0.824]], "relaxed_in": "r²SCAN+rVV10", "starting_structure": "a calculated one from the Alexandria database"}}, "ground_state": {"method": "r²SCAN+rVV10", "program": "dft", "energy_above_hull_meV_per_atom": 105, "magnetic_order": "none"}, "notes_on_the_results": {"notes": ["The shortest contact between the crystal's layers is Bi–Bi, which may be partly a chemical bond, unlike those in the van der Waals crystals of our tests."]}, "run_times": {"this_property": ["r²SCAN+rVV10 single point, 13 runs (10 atoms): from 10 s (91 k-points, cell with vacuum) to 1.8 min (728 k-points) on 16 vCPUs, summing to 7.0 min.", "r²SCAN+rVV10 relaxation in a fixed cell, 7 runs (10 atoms, 91 k-points, cell with vacuum): from 12 s (4 steps) to 41 s (6 steps) on 16 vCPUs, summing to 2.8 min.", "r²SCAN+rVV10 single point with band energies (10 atoms, 91 k-points, bands at 114 k-points, cell with vacuum): 20 s on 16 vCPUs (AMD EPYC).", "Together these used 2.7 vCPU-hours."]}}